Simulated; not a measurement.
{"property": "XPS core-level shifts at a defect", "host": "diamond", "formula": "C", "space_group": "Fd-3m", "defect": "Ge on a site of C next to O on a site of C", "symbol": "Ge_C–O_C(0)", "charge": 0, "series": ["Core-level shifts of O in diamond", "Core-level shifts of Ge in diamond", "Core-level shifts of the host's atoms around a guest on a site of C next to O on a site of C in diamond"], "method": "Every value is calculated by DFT, and not measured, in the plane-wave PAW program VASP 6.6.1. The cell has 216 sites, on a lattice from r²SCAN in our DFT code, with one mean-value k-point, a cutoff of 410 eV, a finer grid for the density than usual and the PAW files C, Ge_d_GW and O. The start is the lowest state of this charge in an earlier search of many sites, shapes and spins, in r²SCAN and HSE06. Its relaxation is in the meta-GGA r²SCAN, as a closed shell. That state's bonds, charges and core levels are used to choose at most three atoms, within 5.5 Å of the defect. On that structure, r²SCAN, the screened hybrid HSE06 and the GGA PBEsol give each one's binding energy as the difference of two total energies (ΔSCF), without and with a whole core hole. Its electron leaves the cell, the valence electrons relax, and the atoms and the other core electrons are held. The hole has no spin, and there is no spin–orbit coupling. Such an energy holds a constant of the PAW file, so only its shift is given, from a reference in the same supercell. Our own code aligns each cell with the perfect one by its far atoms' core levels, and takes out the potential of a charged defect's images, as Kumagai and Oba's point charges (Phys. Rev. B 89, 195205) in the crystal's calculated static permittivity. The warm-ups start from neutral atoms' density, which in a charged cell draws a harmless warning from VASP's mixer (BRMIX).", "definitions": "A positive shift is to a higher binding energy. It's that between two peaks of one sample, with one Fermi level, in the limit of few defects. A defect that moves the Fermi level also moves all the peaks together, which isn't counted. A charged defect's own potential is counted, with no screening by free carriers or by a nearby defect of the other sign. The initial-state part is from the Kohn–Sham core level in the ground state, and the screening part is the rest, which is negative where the electrons screen the hole better than at the reference. The final state is the one that an SCF with a closed shell reached, and there are no satellites, widths or intensities. Few atoms lie beside a dilute defect, so a shift doesn't show that its peak could be seen. A small v is a vacancy.", "lab_check": "This method missed its lab check, whose mark was a mean miss of 25%. On 36 shifts of a host's atom with one or two known bonds changed, r²SCAN's mean miss was 0.63 eV, or 56% of the measured shifts' mean size (59% in HSE06 and 52% in PBEsol). Of the 34 that were measured at 0.3 eV or more, it gave 33 the right sign and 1 almost no shift, but it gave the smaller shift of Si–H in silicon the wrong sign. All are lines of O, C, Si, Ge or As, so no metal's line was checked, and none was measured at a lone defect in a bulk crystal. They are of the same bond at a surface, at an interface or in a film, where its strain, screening and charge differ. Our shift was too large in 13 of the 14 where our defect was charged (mostly O–H), and too small in 15 of the 22 where it was neutral. On 6 shifts between two forms of a guest, mostly in heavily doped or implanted samples, r²SCAN's mean miss was 2.55 eV (89%), with every sign right. Most of that miss is from two shifts in SiO₂ between forms of opposite charge, which it made about 2.5 times too large.", "known_error": "In our tests in r²SCAN, a cell about twice as large moved 35 shifts at 16 charged defects by a mean 0.02 eV (1.5% of their mean size) and at most 0.08, and 12 shifts at 6 neutral ones by a mean 0.04 eV (6%) and at most 0.15, at a deep defect in silicon. A cutoff of 600 eV with harder PAW files for the light elements moved 20 shifts by a mean 0.01 eV (0.7%). Like atoms' core levels in the perfect cells differ by up to 0.04 eV, and mostly by under 0.01, so a shift of under 0.1 eV means little. Searching 61 defects again, with three times the random moves, found a lower state at 7 of their 183 stable charges (4%).", "notes": ["With one k-point, atoms that should be alike beside a deep defect in silicon can differ in their places and shifts, and the most shifted of them is the one given. This host has shown the same error."], "lines": [{"line": "O 1s", "atom": "O1", "which": "the defect's own O", "neighbours_in_r²SCAN": "2 C at 1.41 Å and 1 Ge at 1.76 Å", "against": "the line of O_i(0) in the same crystal", "shift_eV": {"r²SCAN": 1.28, "HSE06": 1.35, "PBEsol": 1.22}, "agreement_between_methods": "The three methods agree on the sign. They span 0.13 eV, or 10% of their mean size.", "parts_in_r²SCAN_eV": {"initial_state": 2.01, "screening": -0.73}, "alignment_and_images_included_in_r²SCAN_eV": -0.01, "reference_sites_in_r²SCAN": [{"neighbours": "2 C at 1.27 Å"}]}, {"line": "Ge 2p", "atom": "Ge2", "which": "the defect's own Ge", "neighbours_in_r²SCAN": "1 O at 1.76 Å and 4 C at 1.78 to 2.27 Å", "against": "the line of Ge_C(0) in the same crystal", "shift_eV": {"r²SCAN": 0.36, "HSE06": 0.42, "PBEsol": 0.3}, "agreement_between_methods": "The three methods agree on the sign. They span 0.12 eV, or 33% of their mean size.", "parts_in_r²SCAN_eV": {"initial_state": 0.29, "screening": 0.07}, "alignment_and_images_included_in_r²SCAN_eV": 0.0, "reference_sites_in_r²SCAN": [{"neighbours": "4 C at 1.77 Å"}]}, {"line": "C 1s", "atom": "C8", "which": "the C whose bonds the defect changes most, or one of several such, which is on or near a site of its own, 2.2 Å from the nearest part of the defect", "neighbours_in_r²SCAN": "3 C at 1.48 to 1.57 Å and 1 Ge at 2.27 Å", "against": "the line of C in the perfect crystal", "shift_eV": {"r²SCAN": -2.55, "HSE06": -2.62, "PBEsol": -2.4}, "agreement_between_methods": "The three methods agree on the sign. They span 0.22 eV, or 9% of their mean size.", "parts_in_r²SCAN_eV": {"initial_state": -2.12, "screening": -0.43}, "alignment_and_images_included_in_r²SCAN_eV": 0.05, "reference_sites_in_r²SCAN": [{"neighbours": "4 C at 1.54 Å"}]}], "structure_in_r²SCAN": {"shape": "One O lies 0.61 Å from a 4-fold site of C, with 2 C at 1.41 Å and 1 Ge at 1.76 Å. One Ge lies on a 4-fold site of C, with 1 O at 1.76 Å and 4 C at 1.78 to 2.27 Å. Those two atoms are 1.76 Å apart.", "largest_force_eV_per_Å": 0.02, "triplet_above_the_closed_shell_at_this_structure_and_k_point_eV": 2.91, "nearest_and_most_shifted_atoms": {"columns": "atom, x, y and z (Å from the defect's middle), and initial-state shift (eV; C 1s, Ge 2p and O 1s) from its own site in the perfect crystal, or for one of the defect's own atoms from its reference", "rows": ["O1 -0.320 0.754 -0.321 +2.01", "Ge2 0.320 -0.754 0.321 +0.29", "C3 0.575 1.245 -1.297 +1.90", "C4 -1.298 1.244 0.575 +1.90", "C5 -0.532 -1.761 1.516 -1.05", "C6 1.516 -1.761 -0.532 -1.04", "C7 1.452 0.252 1.452 -1.16", "C8 -1.279 -0.951 -1.277 -2.12", "C9 1.467 2.026 -0.376 +0.12", "C10 -0.376 2.026 1.467 +0.12", "C11 -0.361 1.999 -2.186 +0.18", "C12 -2.186 1.998 -0.361 +0.18", "C13 0.532 2.879 0.533 +0.18", "C14 0.543 -2.603 -1.334 -0.21", "C15 -1.335 -2.603 0.544 -0.21", "C16 -1.267 2.862 -1.266 +0.24", "C17 1.385 0.153 -2.136 +0.56", "C18 -2.136 0.152 1.385 +0.57"]}, "references": {"Ge_C(0)": "One Ge lies on a 4-fold site of C, with 4 C at 1.77 Å.", "O_i(0)": "One O lies 0.88 Å from a 4-fold site of C, with 2 C at 1.27 Å. Of the host's other atoms, these have drawn apart: C–C from 1.54 to 2.38 Å."}, "primitive_cell_Å": ["0.0000 1.7799 -1.7799", "-1.7799 -1.7799 0.0000", "0.0000 1.7799 1.7799"], "supercell_matrix": [[-3, 0, 3], [-3, 0, -3], [-3, -6, -3]], "nearest_image_Å": 10.7}, "run_times": ["r²SCAN relaxation in VASP, with core levels and a triplet's single point, 3 runs (216 to 217 atoms): 306 to 601 s each on 16 vCPUs (AMD EPYC).", "r²SCAN relaxation of the perfect cell in VASP, with core levels (216 atoms): 132 s on 16 vCPUs (AMD EPYC).", "r²SCAN single point in VASP, and its Bader charges in critic2 (216 atoms): 308 s on 16 vCPUs (AMD EPYC).", "r²SCAN single points without a core hole and with each, in VASP, from a semilocal warm-up, 4 runs (216 to 217 atoms): 161 to 547 s each on 16 vCPUs (AMD EPYC, Intel Xeon).", "HSE06 single point without a core hole, in VASP, from a semilocal warm-up, 4 runs (216 to 217 atoms): 305 to 711 s each on 16 vCPUs (AMD EPYC, Intel Xeon).", "HSE06 single point with a core hole, in VASP, from a semilocal warm-up, 6 runs (216 to 217 atoms): 253 to 531 s each on 16 vCPUs (AMD EPYC, Intel Xeon).", "PBEsol single points without a core hole and with each, in VASP, from a semilocal warm-up, 4 runs (216 to 217 atoms): 110 to 213 s each on 16 vCPUs (AMD EPYC, Intel Xeon).", "PBEsol single point without a core hole, in VASP, from a semilocal warm-up (216 atoms): 38 s on 16 vCPUs (Intel Xeon)."]}